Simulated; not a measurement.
{"formula": "LiBr", "space_group": "Fm-3m", "property": "the cohesive energy, and the share of it that comes from correlation", "method": {"name": "AFQMC on cohesion, starting from the crystal as relaxed in r²SCAN", "program": "Our DFT code; VASP 6.6.1", "as_run": ["Our DFT code calculated the energy by auxiliary-field quantum Monte Carlo (AFQMC) for the structure that r²SCAN relaxed, in a supercell of 8 atoms at one k-point, with a basis made from PBEsol's orbitals. VASP carried it to the infinite crystal by the random-phase approximation (RPA) on Hartree–Fock orbitals."], "by_quantity": ["cohesive energy: AFQMC"], "in_general": "Auxiliary-field quantum Monte Carlo (AFQMC), without a constraint, in a supercell of up to 168 electrons, carried to the infinite crystal by Hartree–Fock and the random-phase approximation (RPA). It leaves out vibrations and spin–orbit coupling. Our DFT code does the random walk, with harder atomic datasets than a ground state's, at their own cutoff. VASP gives Hartree–Fock and the RPA. Our own scripts choose the supercells, extrapolate in the basis and the k-mesh, and add the parts.", "caveats": ["The error is judged from tests against measurements, the walk's noise and the supercell's shape."]}, "notes": ["Our DFT code calculated the energy by auxiliary-field quantum Monte Carlo (AFQMC) for the structure that r²SCAN relaxed, in a supercell of 8 atoms at one k-point, with a basis made from PBEsol's orbitals. VASP carried it to the infinite crystal by the random-phase approximation (RPA) on Hartree–Fock orbitals.", "All of these leave out spin–orbit coupling, which lowers a free atom of Br. That would make a measured cohesive energy lower by up to 0.07 eV per atom, which the error doesn't include.", "The error is judged from tests against measurements, the walk's noise and the supercell's shape. Much of it cancels between two forms of one formula, whose corrections have differed by about 0.02 eV per atom in our runs. The walk had 104 orbitals, and was carried to a complete basis by walking with more for each electron in a cell of 2 atoms."], "structure": {"cell": {"a": 5.481}, "sites": [["Li", "4a", 0, 0, 0], ["Br", "4b", 0.5, 0.5, 0.5]], "relaxed_in": "r²SCAN", "starting_structure": "a measured one from the Crystallography Open Database"}, "values": {"cohesive_energy_by_AFQMC_in_eV_per_atom": 3.32, "correction_by_AFQMC_to_the_cohesive_energy_in_eV_per_atom": 0.13, "share_of_the_cohesive_energy_that_comes_from_correlation_in_%": 27}, "notes_on_the_results": {"notes": ["Cohesive energy by AFQMC: 3.32 ± 0.06 eV per atom, from free atoms that are calculated in the same way, without zero-point motion.", "r²SCAN itself gives 3.19 eV per atom, so the correction by AFQMC is 0.13 ± 0.06.", "On the same structure, Hartree–Fock gives 2.41 eV per atom, and with the RPA's correlation on its orbitals it gives 3.09. The walk adds 0.23 to that, since the RPA overstates the free atoms' correlation more than the crystal's. So correlation gives 27 ± 1% of the cohesive energy."], "on_the_method": {"uncertainty_of_the_calculation": {"cohesive energy": "0.06 eV per atom"}}}, "run_times": {"this_calculation": ["Our DFT code, PBEsol ground state (2 atoms, 80 k-points): 2 s on 4 vCPUs (Intel Xeon).", "Our DFT code, free-projection AFQMC energy with its PBEsol orbitals, 4 runs (1 k-point): from 4 s (2 atoms, 8 correlated electrons, 26 orbitals, statistical error of 0.4 meV per atom) to 84 s (8 atoms, 32 correlated electrons, 104 orbitals, statistical error of 0.5 meV per atom) on 16 vCPUs (Intel Xeon), summing to 2.3 min."]}}